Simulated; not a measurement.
{"formula": "Sc2SnC", "space_group": "R-3m", "property": "electric field gradients and quadrupole couplings", "method": {"name": "r²SCAN", "program": "dft", "known_error": "In our tests on 74 crystals, 83 quadrupole couplings of various elements lay typically 10% from the measured ones, and within 25% four times in five, though small ones can be far off."}, "notes": ["The gradients are for atoms at rest. Vzz is the tensor's principal value of largest size. A coupling is the size of eQVzz/h, for the isotope's tabulated quadrupole moment Q (Stone, IAEA, INDC(NDS)-0833, 2021).", "Spin–orbit coupling is left out, which can move the gradients at and beside Sn. In our tests it moved some heavy elements' by next to nothing, and Bi's in Bi₂Se₃ by over half."], "caution": "Some of these results are doubtful; see the notes after them.", "values": {"sites": {"Sc": {"Vzz_1e21_V_per_m2": 1.14, "asymmetry": 0.0, "Vzz_axis": "along c", "isotope": "45Sc", "quadrupole_coupling_size_MHz": 6.08, "highest_NQR_line_MHz": 1.3}, "Sn": {"Vzz_1e21_V_per_m2": -37.3, "asymmetry": 0.0}, "C": {"Vzz_1e21_V_per_m2": 0.47, "asymmetry": 0.0}}}, "structure": {"cell": {"a": 3.375, "c": 22.225}, "sites": [["Sc", "6c", 0, 0, 0.2211], ["Sn", "3a", 0, 0, 0], ["C", "3b", 0, 0, 0.5]], "relaxed_in": "r²SCAN", "starting_structure": "a calculated one from the Alexandria database"}, "ground_state": {"method": "r²SCAN", "program": "dft", "energy_above_hull_meV_per_atom": 10, "magnetic_order": "none"}, "notes_on_the_results": {"notes": ["At Sn and C, a coarser mesh of k-points may change the gradient by up to a quarter, or by 0.04 × 10²¹ V/m² where it is small.", "The remaining notes are on the crystal's structure and ground state.", "The crystal lies 10 meV per atom above another structure of this formula, one from OQMD in space group P6_3/mmc."]}, "run_times": {"this_property": ["r²SCAN single point with electric field gradients, 2 runs (4 atoms): 9 s (6,272 k-points) and 14 s (15,125 k-points) on 16 vCPUs (AMD EPYC)."]}}